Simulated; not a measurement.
{"formula": "Zn2Al2S5", "space_group": "P2_1", "property": "electronic permittivity and Born charges", "method": {"name": "HSE06 perturbation theory, with the ions held, on the structure from r²SCAN", "program": "dft", "known_error": "In our tests of HSE06 on 19 crystals without moments, the electronic permittivity was typically 2% from the measured one, and at worst 35% too low."}, "notes": ["Those differ slightly, which adds to the error of any difference between the runs, and can by itself fail a check.", "The indices and the reflectance, at normal incidence, hold well below the gap and above the vibrations, and the polarisability is by Clausius and Mossotti's relation. A single permittivity is a mean over directions, and the single index and the reflectance follow from the mean electronic permittivity. The principal indices are listed lowest first, and the birefringence is their spread.", "Tensors have x along a and y in the plane of a and b, and a Born tensor is that of the atom at its site's listed position, with a row for each direction of the field. An element's sites are numbered in the structure's order.", "The structure's stability wasn't tested in HSE06.", "The remaining notes are on the crystal's structure and ground state.", "The gap in r²SCAN is typically 20 to 30% too narrow, by our tests."], "caution": "Some of these results are doubtful; see the notes after them.", "structure": {"cell": {"a": 6.508, "b": 6.148, "c": 9.895, "beta": 109.16}, "sites": [["Zn", "2a", 0.0304, 0, 0.3893], ["Zn", "2a", 0.2388, 0.9863, 0.8077], ["Al", "2a", 0.1614, 0.4996, -0.0001], ["Al", "2a", 0.3712, 0.4972, 0.3968], ["S", "2a", 0.0406, 0.6156, 0.4009], ["S", "2a", 0.1639, 0.1299, 0.0037], ["S", "2a", 0.2433, 0.6119, 0.8091], ["S", "2a", 0.3758, 0.1286, 0.4057], ["S", "2a", 0.4276, 0.6228, 0.1983]], "relaxed_in": "r²SCAN", "starting_structure": "a calculated one from the Materials Project"}, "values": {"electronic_permittivity": 4.69, "refractive_index": 2.16, "principal_refractive_indices": [2.157, 2.16, 2.176], "birefringence": 0.019, "reflectance_below_the_gap": 0.135, "electronic_polarisability_Å3_per_formula_unit": 24.6, "electronic_permittivity_tensor": [[4.66, 0, 0.01], [0, 4.74, 0], [0.01, 0, 4.66]], "born_charges_e": [{"site": "Zn1", "mean": 1.99, "tensor": [[1.88, 0.03, -0.19], [0.03, 2.08, -0.05], [0.16, 0.04, 2.02]]}, {"site": "Zn2", "mean": 2.0, "tensor": [[2.15, 0.14, -0.04], [-0.23, 2.04, 0.01], [0.05, -0.04, 1.8]]}, {"site": "Al1", "mean": 2.56, "tensor": [[2.31, 0.06, 0.34], [-0.18, 2.67, -0.33], [-0.2, 0.34, 2.7]]}, {"site": "Al2", "mean": 2.58, "tensor": [[2.56, 0.2, 0.01], [-0.09, 2.64, 0.31], [-0.17, -0.35, 2.53]]}, {"site": "S1", "mean": -1.97, "tensor": [[-2.12, 0.08, 0.13], [0.08, -1.99, -0.04], [-0.02, 0, -1.81]]}, {"site": "S2", "mean": -1.79, "tensor": [[-1.8, -0.3, 0.26], [-0.23, -2.24, -0.26], [0.46, -0.34, -1.33]]}, {"site": "S3", "mean": -1.75, "tensor": [[-1.13, -0.31, 0.06], [-0.27, -1.93, 0.16], [0.14, 0.07, -2.2]]}, {"site": "S4", "mean": -1.8, "tensor": [[-1.77, -0.13, -0.51], [-0.06, -2.21, 0.42], [-0.46, 0.45, -1.42]]}, {"site": "S5", "mean": -1.81, "tensor": [[-2.08, -0.06, -0.06], [0.04, -1.06, -0.01], [0.04, 0, -2.3]]}]}, "ground_state": {"method": "r²SCAN", "program": "dft", "energy_above_hull_meV_per_atom": 15, "magnetic_order": "none"}, "notes_on_the_results": {"notes": ["The field's k-mesh was a little too coarse. So HSE06's response is corrected by two thirds of the change that r²SCAN shows from that mesh to a converged one, since HSE06's electronic permittivity changed by about that share in our tests. Uncorrected, the mean electronic permittivity is 4.61."]}, "run_times": {"this_property": ["HSE06 single point (18 atoms, 12 k-points): 24 s on 16 vCPUs (Intel Xeon).", "HSE06 DFPT permittivity and Born charges with their ground state (18 atoms, 12 k-points): 7.9 min on 16 vCPUs (AMD EPYC).", "r²SCAN DFPT permittivity and Born charges with their ground state (18 atoms, 12 k-points): 42 s on 16 vCPUs (AMD EPYC).", "r²SCAN DFPT permittivity and Born charges with their ground state (18 atoms, 24 k-points, further k-points of its own for the field's response): 15 s on 16 vCPUs (AMD EPYC).", "Together these used 2.5 vCPU-hours."]}}